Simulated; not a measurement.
{"title": "SiH₄(g) → SiH₃* + H*, at two neighbouring rebonded atoms at a step's foot (bare Si and bare Ge) on otherwise H-covered Si(001)-2×1 with rebonded SB steps", "sort": "dissociative adsorption", "process": "epitaxy on Si from the vapour, or its doping, pretreatment or contamination", "equation": "SiH₄(g) → SiH₃* + H*", "surface": "H-covered Si(001)-2×1 with rebonded SB steps: a strip of the top layer, three dimers long, that repeats every eight surface spacings. The steps cross its dimer rows, and the lower terrace's first atoms are bonded to their edges. Each dangling bond bears H, except at the reacting site. The site is two neighbouring rebonded atoms at a step's foot (Si and Ge), which are bare. What it costs to uncover a site isn't counted. In the equation, * marks a group on the surface.", "molecules": ["silane"], "series": [{"series": "dissociative adsorption, as the face changes (reaction: SiH₄(g) → SiH₃* + H*; crystal: Si; cover of the other sites: H; site's atoms: Si and Ge)", "what_changes": "the face", "here": "(001)-2×1 with rebonded SB steps, at two neighbouring rebonded atoms at a step's foot (bare Si and bare Ge)"}, {"series": "dissociative adsorption, as the site's atoms change (reaction: SiH₄(g) → SiH₃* + H*; crystal: Si; face: (001)-2×1 with rebonded SB steps; cover of the other sites: H; site: two neighbouring rebonded atoms at a step's foot)", "what_changes": "the site's atoms", "here": "at two neighbouring rebonded atoms at a step's foot (bare Si and bare Ge)"}, {"series": "dissociative adsorption, as the reaction changes (crystal: Si; face: (001)-2×1 with rebonded SB steps; cover of the other sites: H; at two neighbouring rebonded atoms at a step's foot (bare Si and bare Ge))", "what_changes": "the reaction", "here": "SiH₄(g) → SiH₃* + H*"}], "method": {"slab": "The slab has 7 atomic layers, and was built at the bulk's r²SCAN+rVV10 lattice constants. Its lowest two layers are held, as is the underside's ending of H. The top's reconstruction and cover were chosen, and weren't tested against others. For this record DFT relaxed all but the 128 held atoms of the slab's 294 (GeSi₂₀₃H₉₀), in a periodic cell of 15.37 by 30.75 Å at 90° (4.73 nm²) that is 25 Å high.", "dft": "Plane-wave PAW DFT in our DFT code, with a cutoff of 510 eV (around which the plane waves fade out), the single k-point (0.25, 0.25), Gaussian smearing of 0.02 eV and a dipole correction. Each gas is one molecule in a box, at the same cutoff. Structures were converged on r²SCAN+rVV10's own forces, to 0.03 eV/Å unless a doubt says otherwise, by our optimiser, in which a learned potential only chooses the next point. Each energy is then a single point with a search for lower electronic states, magnetic ones included. The values in HSE06-D3(BJ), rev-vdW-DF2 and RPBE are such single points on r²SCAN+rVV10's structures, and not those methods' own minima or saddles. RPBE has no dispersion term, so can put a state that dispersion binds, as it does a large adsorbed molecule, far too high.", "search": "Paths were searched with the potential PET-MAD (PET-MAD-S 1.6, learned from r²SCAN without spin), with D3(BJ) added. From 2 choices of reacting atoms it relaxed 97 poses with the bonds half made, tried to climb from 6 of them to saddles, and drove the bonds from 10 other starts, and found 10 paths, repeats included. The choices were of these sorts: SiH₃ goes to the Si atom and H to the Ge atom; SiH₃ goes to the Ge atom and H to the Si atom. 3 of the lowest paths were then tried in DFT. The record gives one that runs downhill from the gas if there is one, and otherwise the lowest, preferring those without side reactions. Each saddle has a negative curvature in DFT, and was followed down on both sides. A lower path, or another reaction altogether, may exist. Any barrier between the gas and the path's start wasn't searched for in DFT.", "zero_point_terms": "They are harmonic, from the vibrations of 12 atoms at and around the reacting bonds, with all the others held. Each is for r²SCAN+rVV10's own states, and needn't suit a method whose value is between others."}, "known_errors": ["This sort of step missed our check against measurements. Against 3 measured activation energies of hydrides' and HCl's sticking on Si(001) and Ge(001), with zero-point terms added and the lowest of our mechanisms for each, r²SCAN+rVV10 was off by 0.33 eV on average (98% of their mean size), and too low in each. On the same structures the error was 0.26 eV (77%) in HSE06-D3(BJ), 0.21 eV (62%) in rev-vdW-DF2, 0.19 eV (57%) in RPBE. An apparent activation energy of sticking is only a rough measure of the saddle's energy from the gas.", "In 94 random steps of this kind, a second search with two to four times the tries found a path more than 0.1 eV lower, or one with no barrier, in 6, where barriers averaged 1.0 eV. Six slower ones hadn't ended, and neither search can find a mechanism that wasn't among its routes.", "On our structures, mostly of non-metals, VASP's single points repeated 133 of r²SCAN+rVV10's barriers to 0.008 eV on average (1% of their mean size), and 159 reaction energies to 0.012 eV (1%). A finer k-mesh moved such values by under 0.01 eV on average (under 1%), and by 0.17 eV at most.", "Energies are electronic ones, extrapolated to no smearing, with no zero-point, thermal or entropy terms and no spin–orbit coupling. They hold for this slab and coverage, and the slab's size wasn't varied for this case."], "reacting_bonds": {"site_and_mechanism": "SiH₃ goes to the Ge atom and H to the Si atom", "bonds_to_form": ["Si295–Ge24", "H296–Si23"], "bonds_to_break": ["Si295–H296"]}, "outcome": "One saddle was found on the path.", "values": [{"quantity": "barrier", "definition": "The energy of the saddle less that of the path's start.", "eV": {"r²SCAN+rVV10": 0.1, "HSE06-D3(BJ)": 0.15, "rev-vdW-DF2": 0.13, "RPBE": 0.1}, "agreement": "The slab's 3 methods with dispersion span 0.05 eV.", "zero_point_term_to_add_eV": {"r²SCAN+rVV10": -0.04}}, {"quantity": "saddle's energy from the gas", "definition": "The energy of the saddle less that of the reactants apart. It's negative where the saddle lies below the gas's level.", "eV": {"r²SCAN+rVV10": -0.22, "HSE06-D3(BJ)": -0.3, "rev-vdW-DF2": -0.38, "RPBE": 0.02}, "agreement": "The slab's 3 methods with dispersion agree on the sign, and span 0.16 eV, or 73% of r²SCAN+rVV10's value.", "zero_point_term_to_add_eV": {"r²SCAN+rVV10": -0.01}}, {"quantity": "reverse barrier", "definition": "The energy of the saddle less that of the path's end.", "eV": {"r²SCAN+rVV10": 2.07, "HSE06-D3(BJ)": 2.12, "rev-vdW-DF2": 1.82, "RPBE": 1.86}, "agreement": "The slab's 3 methods with dispersion span 0.30 eV, or 14% of r²SCAN+rVV10's value.", "zero_point_term_to_add_eV": {"r²SCAN+rVV10": -0.06}}, {"quantity": "adsorption energy", "definition": "The energy of the path's start less that of the reactants apart. It's negative where the gas binds, before it reacts. Only places near the reacting sites were searched.", "eV": {"r²SCAN+rVV10": -0.32, "HSE06-D3(BJ)": -0.45, "rev-vdW-DF2": -0.51, "RPBE": -0.07}, "agreement": "The slab's 3 methods with dispersion agree on the sign, and span 0.19 eV, or 59% of r²SCAN+rVV10's value. RPBE, without dispersion, has the same sign as r²SCAN+rVV10.", "zero_point_term_to_add_eV": {"r²SCAN+rVV10": 0.03}}, {"quantity": "reaction energy", "definition": "The energy of the path's end less that of the reactants apart. It's negative where the step releases energy. The product is the minimum in which this path ends, and may not be the lowest.", "eV": {"r²SCAN+rVV10": -2.29, "HSE06-D3(BJ)": -2.42, "rev-vdW-DF2": -2.2, "RPBE": -1.84}, "agreement": "The slab's 3 methods with dispersion agree on the sign, and span 0.22 eV, or 10% of r²SCAN+rVV10's value. RPBE, without dispersion, has the same sign as r²SCAN+rVV10.", "zero_point_term_to_add_eV": {"r²SCAN+rVV10": 0.05}}], "rate_constants": {"about": "log₁₀ of rates in s⁻¹ over one saddle at one site, by harmonic transition-state theory. Each takes its method's energies, and r²SCAN+rVV10's quantum vibrations of the atoms that the zero-point terms cover, with those under 50 cm⁻¹ raised to that. The spread is that of the methods with dispersion. It isn't the whole error, since tunnelling, other paths, anharmonic motion and the other atoms' entropy are left out. None is given where a barrier is too low for the theory, or from a molecule that the method binds by under 3kT. They haven't been checked against measurements, and aren't rates of growth or etching.", "tables": [{"of": "From the gas over the saddle. It's for a free site and an ideal gas at 1 Torr, and holds while adsorbed molecules mostly desorb again. None is given where they would mostly fill the site.", "rates": [{"celsius": 400, "log10_per_second": {"r²SCAN+rVV10": 4.4, "HSE06-D3(BJ)": null, "rev-vdW-DF2": null, "RPBE": 2.6}}, {"celsius": 600, "log10_per_second": {"r²SCAN+rVV10": 4.2, "HSE06-D3(BJ)": 4.6, "rev-vdW-DF2": null, "RPBE": 2.7}}, {"celsius": 800, "log10_per_second": {"r²SCAN+rVV10": 4.1, "HSE06-D3(BJ)": 4.4, "rev-vdW-DF2": null, "RPBE": 2.9}}, {"celsius": 1000, "log10_per_second": {"r²SCAN+rVV10": 4.0, "HSE06-D3(BJ)": 4.3, "rev-vdW-DF2": 4.6, "RPBE": 3.0}, "spread_in_decades": 0.6}]}, {"of": "From the path's start over the saddle. The molecule can desorb instead, so this doesn't rank gases by how readily they react.", "rates": [{"celsius": 400, "log10_per_second": {"r²SCAN+rVV10": 11.5, "HSE06-D3(BJ)": 11.2, "rev-vdW-DF2": 11.3, "RPBE": null}, "spread_in_decades": 0.3}, {"celsius": 600, "log10_per_second": {"r²SCAN+rVV10": 11.6, "HSE06-D3(BJ)": 11.4, "rev-vdW-DF2": 11.4, "RPBE": null}, "spread_in_decades": 0.2}, {"celsius": 800, "log10_per_second": {"r²SCAN+rVV10": 11.7, "HSE06-D3(BJ)": 11.5, "rev-vdW-DF2": 11.5, "RPBE": null}, "spread_in_decades": 0.2}, {"celsius": 1000, "log10_per_second": {"r²SCAN+rVV10": null, "HSE06-D3(BJ)": 11.6, "rev-vdW-DF2": 11.6, "RPBE": null}}]}, {"of": "Backwards from the path's end over the saddle.", "rates": [{"celsius": 400, "log10_per_second": {"r²SCAN+rVV10": -2.5, "HSE06-D3(BJ)": -2.9, "rev-vdW-DF2": -0.7, "RPBE": -1.0}, "spread_in_decades": 2.2}, {"celsius": 600, "log10_per_second": {"r²SCAN+rVV10": 1.0, "HSE06-D3(BJ)": 0.7, "rev-vdW-DF2": 2.4, "RPBE": 2.1}, "spread_in_decades": 1.7}, {"celsius": 800, "log10_per_second": {"r²SCAN+rVV10": 3.2, "HSE06-D3(BJ)": 2.9, "rev-vdW-DF2": 4.3, "RPBE": 4.1}, "spread_in_decades": 1.4}, {"celsius": 1000, "log10_per_second": {"r²SCAN+rVV10": 4.7, "HSE06-D3(BJ)": 4.5, "rev-vdW-DF2": 5.6, "RPBE": 5.5}, "spread_in_decades": 1.1}]}]}, "notes": ["HSE06-D3(BJ)'s values are less sure, since the program warned of the path's start and the saddle (dispersion reference change)."], "states": {"about": "All of these are r²SCAN+rVV10's, unless a key names another method. An atom's number is its place in the cell, and a bonded neighbour is any atom within about 1.3 times the sum of the covalent radii, which at a saddle can be a mere contact. Energies count from the surface before the step, with any arriving gas far away. An imaginary wavenumber is from DFT's curvature along a direction that the optimiser's model gave, so its size is a lower limit. Stiff vibrations are the harmonic ones above 1300 cm⁻¹, of the atoms around the reacting bonds alone. Bader's charges are left out where their basins were doubtful, and on a slab with covalent bonds between like atoms, where their signs can mislead. Löwdin's are on another scale, and are too positive by the electrons that their orbitals miss, as their mean shows. Atoms' moments are Hirshfeld's. A slab's gap and edges are those of the whole thin slab at its k-points, surface states and underside included, so they aren't the material's own. Those points omit Γ, so they can overstate even the slab's gap, and serve only to compare states. Where a molecule has no bound empty level, its LUMO is a state of its box. The dipole is the whole cell's, and is positive where its positive end is on top.", "in_order": [{"state": "the surface before the step", "is": "a minimum", "bonded_neighbours_Å": {"Si23": "Si55 2.37, Si54 2.38, Si27 2.51", "Ge24": "Si55 2.44, Si56 2.44, Si28 2.58"}, "loewdin_charges_e": {"Si23": 0.04, "Ge24": -0.03, "mean of all atoms": 0.04}, "moments_muB": {"cell": 0.0, "Si23": -0.58, "Ge24": 0.53}, "gap_eV": {"r²SCAN+rVV10": 1.03, "HSE06-D3(BJ)": 1.36}, "band_edges_from_the_vacuum_eV": {"r²SCAN+rVV10": {"highest_filled": -5.07, "lowest_empty": -4.04}, "HSE06-D3(BJ)": {"highest_filled": -5.24, "lowest_empty": -3.88}}, "dipole_e_Å": 0.46}, {"state": "the arriving gas", "is": "a molecule of SiH₄", "lengths_Å": {"Si295–H296": 1.48}, "stiff_vibrations_per_cm": [2237, 2242, 2243, 2244], "bonded_neighbours_Å": {"Si295": "H298 1.48, H297 1.48, H296 1.48, H299 1.48", "H296": "Si295 1.48"}, "loewdin_charges_e": {"Si295": 0.56, "H296": -0.08, "mean of all atoms": 0.05}, "homo_lumo_gap_eV": {"r²SCAN+rVV10": 8.81, "HSE06-D3(BJ)": 9.0}}, {"state": "the path's start", "is": "a minimum", "energy_eV": -0.32, "lengths_Å": {"Si295–Ge24": 4.23, "H296–Si23": 1.81, "Si295–H296": 1.55}, "stiff_vibrations_per_cm": [1808, 2238, 2271, 2287], "bonded_neighbours_Å": {"Si23": "H296 1.81, Si55 2.35, Si54 2.37, Si27 2.50", "Ge24": "Si55 2.49, Si56 2.52, Si28 2.68", "Si295": "H299 1.47, H297 1.48, H298 1.48, H296 1.55", "H296": "Si295 1.55, Si23 1.81"}, "loewdin_charges_e": {"Si23": 0.24, "Ge24": -0.22, "Si295": 0.66, "H296": -0.07, "mean of all atoms": 0.04}, "gap_eV": {"r²SCAN+rVV10": 1.11, "HSE06-D3(BJ)": 1.47}, "dipole_e_Å": 0.77}, {"state": "the saddle", "is": "a saddle", "energy_eV": -0.22, "lengths_Å": {"Si295–Ge24": 3.14, "H296–Si23": 1.8, "Si295–H296": 1.62}, "angles_deg": {"H296–Si295–Ge24": 69, "Si295–H296–Si23": 156}, "imaginary_wavenumber_per_cm": 75, "stiff_vibrations_per_cm": [1471, 2180, 2218, 2249], "bonded_neighbours_Å": {"Si23": "H296 1.80, Si55 2.34, Si54 2.40, Si27 2.50", "Ge24": "Si55 2.44, Si56 2.51, Si28 2.62", "Si295": "H298 1.48, H299 1.48, H297 1.49, H296 1.62", "H296": "Si295 1.62, Si23 1.80"}, "loewdin_charges_e": {"Si23": 0.21, "Ge24": -0.16, "Si295": 0.56, "H296": -0.1, "mean of all atoms": 0.04}, "gap_eV": {"r²SCAN+rVV10": 1.26, "HSE06-D3(BJ)": 1.57}, "dipole_e_Å": 0.54}, {"state": "the path's end", "is": "a minimum", "energy_eV": -2.29, "lengths_Å": {"Si295–Ge24": 2.37, "H296–Si23": 1.49, "Si295–H296": 3.91}, "stiff_vibrations_per_cm": [2155, 2203, 2216, 2217], "bonded_neighbours_Å": {"Si23": "H296 1.49, Si55 2.38, Si54 2.39, Si27 2.51", "Ge24": "Si295 2.37, Si55 2.43, Si56 2.44, Si28 2.56", "Si295": "H298 1.48, H299 1.48, H297 1.49, Ge24 2.37", "H296": "Si23 1.49"}, "loewdin_charges_e": {"Si23": 0.17, "Ge24": -0.08, "Si295": 0.44, "H296": -0.05, "mean of all atoms": 0.04}, "gap_eV": {"r²SCAN+rVV10": 1.42, "HSE06-D3(BJ)": 1.86}, "dipole_e_Å": 0.48}]}, "structures": {"about": "Positions in Å of the reacting groups and the atoms that hold them, with the vacuum along +z. The slab is periodic in its plane, so two bonded atoms may be printed a cell apart. The minima and saddles are r²SCAN+rVV10's.", "the path's start": "Si23 7.77 10.71 13.39; Ge24 11.51 10.48 14.17; Si27 7.76 13.21 13.52; Si28 11.47 13.10 13.63; Si54 5.72 9.85 12.54; Si55 9.77 9.82 12.52; Si56 13.39 9.88 12.60; Si295 7.93 10.82 16.38; H296 7.89 10.02 15.05; H297 6.63 11.51 16.48; H298 8.08 9.76 17.40; H299 9.08 11.75 16.32", "the saddle": "Si23 7.80 10.69 13.51; Ge24 11.40 10.55 14.00; Si27 7.77 13.19 13.53; Si28 11.46 13.14 13.60; Si54 5.75 9.85 12.60; Si55 9.69 9.83 12.42; Si56 13.39 9.87 12.62; Si295 9.42 10.51 16.43; H296 8.64 10.24 15.04; H297 8.15 10.49 17.22; H298 10.28 9.45 17.01; H299 9.97 11.88 16.52", "the path's end": "Si23 7.70 10.63 13.74; Ge24 11.51 10.62 13.79; Si27 7.75 13.13 13.57; Si28 11.47 13.16 13.57; Si54 5.76 9.88 12.56; Si55 9.59 9.84 12.52; Si56 13.48 9.87 12.55; Si295 11.50 9.90 16.05; H296 7.71 10.14 15.14; H297 11.54 8.41 16.14; H298 12.70 10.44 16.75; H299 10.28 10.40 16.74"}, "run_times": ["relaxations with the learned potential PET-MAD and D3(BJ) (294 atoms): 78 s on 8 vCPUs (Intel Xeon).", "r²SCAN+rVV10 relaxation in our DFT code, with the learned potential PET-MAD choosing the steps, 9 runs (294 to 299 atoms): 326 to 2,059 s each on 16 vCPUs (AMD EPYC, Intel Xeon).", "a run of our DFT code that needed more memory, 15 runs (294 to 299 atoms): 156 to 2,059 s each on 16 vCPUs (AMD EPYC, Intel Xeon).", "r²SCAN+rVV10 single point in our DFT code, with a search for lower electronic states, 12 runs (294 to 299 atoms): 283 to 1,033 s each on 32 vCPUs (AMD EPYC, Intel Xeon).", "search for the step's paths with the learned potential PET-MAD and D3(BJ) (299 atoms): 6,837 s on 16 vCPUs (AMD EPYC).", "r²SCAN+rVV10 relaxation of a molecule in our DFT code, with the learned potential PET-MAD choosing the steps (5 atoms): 19 s on 8 vCPUs (AMD EPYC).", "r²SCAN+rVV10 single point of a molecule in our DFT code, with a search for lower electronic states (5 atoms): 20 s on 8 vCPUs (AMD EPYC).", "r²SCAN+rVV10 search for saddles and their ends in our DFT code, with the learned potential PET-MAD choosing the steps (299 atoms): 4,193 s on 32 vCPUs (AMD EPYC).", "rev-vdW-DF2 single point of a molecule in our DFT code, with a search for lower electronic states (5 atoms): 10 s on 8 vCPUs (AMD EPYC).", "RPBE single point of a molecule in our DFT code, with a search for lower electronic states (5 atoms): 6 s on 8 vCPUs (AMD EPYC).", "HSE06-D3(BJ) single point of a molecule in our DFT code, with a search for lower electronic states (5 atoms): 15 s on 8 vCPUs (AMD EPYC).", "rev-vdW-DF2 single point in our DFT code, with a search for lower electronic states (294 atoms): 429 s on 32 vCPUs (Intel Xeon).", "RPBE single point in our DFT code, with a search for lower electronic states (294 atoms): 931 s on 16 vCPUs (AMD EPYC).", "HSE06-D3(BJ) single point in our DFT code, with a search for lower electronic states (294 atoms): 44 s on one H200.", "rev-vdW-DF2 single points on 3 structures in our DFT code, with a search for lower electronic states (299 atoms): 348 s on 32 vCPUs (AMD EPYC).", "RPBE single points on 3 structures in our DFT code, with a search for lower electronic states (299 atoms): 729 s on 16 vCPUs (AMD EPYC).", "HSE06-D3(BJ) single points on 3 structures in our DFT code, with a search for lower electronic states (299 atoms): 133 s on one H200.", "r²SCAN+rVV10 force constants by finite differences in our DFT code, 4 runs (294 to 299 atoms): 2,678 to 7,371 s each on 16 vCPUs (AMD EPYC, Intel Xeon).", "r²SCAN+rVV10 force constants by finite differences in our DFT code (5 atoms): 48 s on 8 vCPUs (AMD EPYC)."]}